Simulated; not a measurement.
{"formula": "La2GaTe", "space_group": "P4/mmm", "property": "Bader charges", "method": {"name": "r²SCAN+rVV10, with Bader's analysis of the density", "program": "our DFT code", "known_error": "In our tests on over 100 crystals, our DFT code's and VASP's mean charges of an element differed by 0.01 e in the median, and by about 0.3 e at most, in perchlorates, where our DFT code's match a calculation with all the electrons."}, "notes": ["Sites are numbered by element in the order of the structure's list, and are given only where an element's atoms differ by 0.05 e or more.", "A Bader charge is not an oxidation state: in a salt it's usually smaller, and in an alloy it also counts how the atoms share the space.", "Our own script averages the atoms' charges, and gives any maximum of the density on a bond between two like atoms of a non-metal or metalloid to those atoms.", "Electrons between the atoms, as in an electride, count as an atom's unless the density has a maximum there.", "The values leave out spin–orbit coupling."], "values": {"mean_charges_e": {"La": 1.41, "Ga": -1.41, "Te": -1.41}, "charges_of_unlike_sites_e": {"La1": 1.45, "La2": 1.37}, "mean_basin_volumes_Å3": {"La": 25.7, "Ga": 37.5, "Te": 40.8}}, "structure": {"cell": {"a": 4.513, "c": 6.37}, "sites": [["La", "1a", 0, 0, 0], ["La", "1d", 0.5, 0.5, 0.5], ["Ga", "1b", 0, 0, 0.5], ["Te", "1c", 0.5, 0.5, 0]], "relaxed_in": "r²SCAN+rVV10", "starting_structure": "a calculated one from the Open Quantum Materials Database"}, "ground_state": {"method": "r²SCAN+rVV10", "program": "our DFT code", "energy_above_hull_meV_per_atom": 114, "magnetic_order": "none"}, "notes_on_the_results": {"notes": ["The remaining notes are on the crystal's structure and ground state.", "Another structure of this formula, one from Alexandria in space group Cmcm, lies 78 meV per atom below the crystal."]}, "run_times": {"this_property": ["Our DFT code, r²SCAN+rVV10 single point with Bader charges (4 atoms, 1,694 k-points): 37 s on 4 vCPUs (Intel Xeon)."]}}